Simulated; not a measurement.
{"material": "amorphous SiO₂/largely crystalline HfO₂ with an oxide layer of Eu, at 3.6×10¹⁴ cations/cm²", "family": "thinner and thicker dipole layers between amorphous silica and largely crystalline hafnia", "design": {"dopant": "Eu", "codopant": null, "share": 50, "cations": 4}, "added_cations_1e14_per_cm2": {"Eu": 3.63}, "method": "Learned potentials made this structure. NEP89 quenched the two films, and PET-MAD relaxed them, and then, with every mass set to 25 u, melted the middle of the stack at 5000 K, held it at 3200 K for 4.5 ps, cooled it to 1400 K in 9 ps and then to 100 K, and relaxed it. r²SCAN in VASP at 420 eV (PAW, Γ point, dipole correction) then relaxed it for up to 12 steps, towards 0.12 eV/Å. Atoms tagged 0 stayed where the potentials put them, and those tagged 2 moved as one body. A threshold shift is the vacuum step of a blank, which is the same stack with a layer of HfO₂, less this stack's. The learned potential is poor for open 4f shells, so it melted Y in place of Eu, and only the DFT relaxation tells the two apart. There Eu is trivalent, with its 4f electrons held in the core, so their levels are left out of the gap. Our DFT code has no PAW file of Eu, Gd or Yb with 4f in the core, so VASP calculated these cells. The undoped ones are our DFT code's. The blank's layer has as many cations as this one. What HSE06 adds to the blank is taken from a blank with eight. No cell was tested for whether bonds still join the silica to the hafnia.", "check_against_measurements": "At this dose the method failed its check. With La, Al and Y, mean shifts from the blank were 0.165 V off, where predicting no shift gives 0.166, though the three came out in the measured order. From the stack with no layer, which wasn't the check's zero, they were 0.05 V off. The measured values were interpolated or scaled from other doses, and the other elements and quantities are unchecked at this one. No measured shift was compared for Eu.", "limits": "There is no silicon channel, gate metal or fixed charge, and the layer was put at the interface by hand. The potentials have no explicit long-range electrostatics. PET-MAD's energies favour large dipoles more than r²SCAN's do, so it probably exaggerates differences between layers. The slab's free faces can set its gap. The melt's height is fixed by an assumed volume for each oxide, which the added thickness mostly repeats.", "note": "This is one small glass. Its step scatters from glass to glass by 0.6 to 1.2 V, depending on the layer, so only the mean of many is a prediction. A state's shares are of its weight inside VASP's PAW spheres, and another division would give other shares.", "zero_of_the_shifts": "The blank only adds HfO₂ to HfO₂, which should shift nothing, yet its vacuum step lies 0.21 ± 0.05 V from that of the stack with no layer, for an unknown cause. So the zero of these shifts is unsure by about that much, and those from the blank were mostly more negative than the measured ones.", "threshold_shift_of_all_cells_V": {"mean": -0.26, "standard_error": 0.078, "cells": 127, "mean_from_the_stack_with_no_layer": -0.049}, "r2SCAN": {"vacuum_step_hafnia_less_silica_eV": -0.217, "slab_gap_eV": 3.951, "highest_filled_state_shares": {"O": 0.92, "Si": 0.0, "Hf": 0.08, "Eu": 0.0}, "lowest_empty_state_shares": {"O": 0.45, "Si": 0.3, "Hf": 0.04, "Eu": 0.21}, "threshold_shift_V": -1.668, "largest_force_left_eV_per_angstrom": 0.171, "dopants": {"Eu": {"effective_coordination_number": 4.78, "oxygen_bond_angstrom": 2.297, "share_of_its_oxygens_on_Si": 0.59, "share_of_its_oxygens_on_Hf": 0.65}}, "Si_O_Si_bridges": 42, "oxygens_on_one_Si": 12, "O_O_bonds": 0}, "structure_from_the_learned_potentials": {"cell_angstrom": [10.5, 10.5, 29.0], "elements": "O O Si O Si Si Si O O O O Si O O O O O O O Si O Si O Si O Si Si O O Si O Si O O O O O Si O O Si O Si Si O O Si O O O O Si Si O O O Si O Si O O O O O O O O Si O Si Si O Hf O O Hf O Hf O O Hf O Hf O O O O O Hf Hf O O Hf O O O O Hf O O Hf O O O O O O O Hf Hf O O O O Hf O Hf O Hf Hf O O Hf Hf Hf O O Hf O O Hf O Hf O O O O Hf O Hf O O O O O Eu Eu O O O O O Eu Eu", "tags": "0111000110110110100101010110110110111100010001011111101100011000100111012211111112222121122112112121121111221221212222211222112122222111221121211111111111", "positions_angstrom": [[1.367, 3.552, 9.437], [2.754, 5.353, 10.881], [6.937, 4.776, 9.962], [3.476, 3.187, 14.327], [2.68, 0.043, 7.642], [1.785, 3.06, 7.941], [7.221, 2.867, 6.326], [6.804, 7.002, 13.504], [8.793, 8.999, 11.429], [1.906, 1.447, 7.874], [6.372, 10.032, 11.873], [3.255, 6.569, 11.834], [5.672, 4.278, 9.029], [10.348, 7.491, 13.994], [4.431, 5.997, 12.787], [3.459, 10.0, 8.988], [1.954, 0.994, 13.604], [0.466, 3.497, 7.015], [2.461, 7.602, 8.967], [1.491, 0.071, 14.837], [6.526, 1.433, 5.924], [1.218, 8.154, 13.457], [8.234, 2.994, 7.678], [7.681, 10.09, 10.907], [9.153, 5.465, 6.948], [6.01, 5.719, 12.852], [9.324, 9.699, 16.132], [6.089, 9.77, 7.158], [6.793, 1.919, 12.791], [5.877, 0.608, 13.013], [8.081, 5.749, 9.266], [10.397, 8.657, 11.084], [0.628, 3.094, 14.367], [5.876, 3.805, 6.538], [10.346, 10.439, 15.072], [10.349, 7.068, 11.09], [6.594, 5.746, 11.27], [1.872, 3.965, 10.968], [10.291, 7.312, 8.261], [7.688, 7.738, 7.736], [4.943, 3.433, 7.849], [8.087, 0.217, 16.345], [8.811, 6.591, 8.069], [9.366, 3.856, 6.795], [3.839, 0.305, 6.494], [3.747, 7.938, 11.069], [5.399, 0.698, 6.891], [2.696, 2.794, 11.75], [9.206, 2.751, 12.643], [7.584, 3.488, 10.675], [2.167, 6.945, 12.972], [10.276, 3.796, 13.22], [7.964, 2.354, 11.76], [5.242, 8.067, 8.948], [8.363, 1.034, 10.915], [1.972, 9.013, 14.593], [3.756, 8.474, 9.52], [8.5, 3.417, 5.406], [6.584, 8.789, 8.326], [4.361, 1.07, 12.865], [0.586, 4.299, 11.893], [1.533, 9.385, 7.345], [3.312, 3.668, 7.639], [7.314, 9.8, 9.375], [6.193, 10.443, 14.475], [0.505, 9.265, 9.738], [5.182, 1.82, 8.081], [6.499, 0.169, 16.073], [8.614, 2.867, 15.711], [3.106, 2.092, 13.202], [1.046, 8.33, 8.524], [0.83, 9.203, 12.282], [8.359, 9.695, 22.06], [4.861, 0.63, 23.587], [3.246, 6.506, 17.763], [1.363, 0.08, 18.064], [2.839, 1.239, 18.779], [4.931, 5.555, 18.209], [4.864, 6.98, 19.722], [5.845, 9.398, 16.895], [9.978, 2.928, 19.455], [10.107, 5.563, 21.778], [1.355, 4.444, 22.064], [3.109, 0.307, 21.775], [3.108, 5.554, 21.769], [0.829, 5.076, 15.984], [10.109, 0.312, 21.767], [5.731, 1.43, 16.722], [10.392, 3.084, 16.259], [6.609, 7.03, 23.16], [1.357, 0.629, 23.588], [9.736, 4.158, 17.888], [4.575, 0.208, 18.233], [1.355, 3.071, 23.538], [6.675, 4.157, 17.947], [5.16, 5.583, 16.023], [4.854, 3.072, 23.542], [9.848, 6.384, 15.68], [3.107, 3.028, 21.582], [3.05, 9.307, 18.04], [6.757, 2.826, 19.513], [8.356, 5.882, 23.594], [5.098, 1.763, 19.411], [1.389, 3.75, 19.888], [1.076, 9.636, 19.855], [9.773, 6.868, 17.662], [10.108, 8.286, 21.581], [6.608, 8.284, 21.577], [8.305, 5.562, 18.295], [10.109, 7.033, 23.166], [4.858, 5.881, 23.583], [4.858, 4.294, 19.932], [10.109, 3.036, 21.58], [8.296, 9.376, 19.883], [3.109, 7.027, 23.157], [3.108, 8.28, 21.573], [10.11, 1.779, 23.162], [6.61, 0.311, 21.77], [6.609, 1.777, 23.165], [3.238, 3.07, 19.416], [5.156, 9.598, 19.779], [8.36, 0.629, 23.588], [1.358, 9.694, 22.059], [3.109, 1.777, 23.166], [10.039, 8.116, 19.392], [3.611, 3.892, 17.624], [8.358, 8.324, 23.533], [2.967, 7.747, 19.339], [4.858, 8.322, 23.531], [8.36, 3.071, 23.535], [4.858, 4.439, 22.063], [6.609, 5.559, 21.772], [8.359, 4.446, 22.065], [8.035, 5.641, 16.059], [6.635, 6.874, 17.921], [8.36, 4.257, 19.982], [1.361, 8.323, 23.532], [4.86, 9.693, 22.059], [8.348, 1.746, 19.368], [6.689, 8.16, 19.558], [1.36, 5.882, 23.589], [1.185, 7.026, 19.656], [6.603, 3.032, 21.584], [8.368, 6.88, 19.812], [0.292, 1.834, 17.886], [6.677, 3.712, 15.64], [8.784, 6.614, 12.413], [6.429, 4.409, 13.614], [10.183, 9.458, 17.523], [8.635, 8.297, 15.685], [9.487, 5.11, 13.783], [2.086, 0.605, 16.212], [6.546, 7.37, 15.74], [3.049, 4.808, 15.721]]}, "structure_after_r2SCAN": {"cell_angstrom": [10.5, 10.5, 29.0], "elements": "O O Si O Si Si Si O O O O Si O O O O O O O Si O Si O Si O Si Si O O Si O Si O O O O O Si O O Si O Si Si O O Si O O O O Si Si O O O Si O Si O O O O O O O O Si O Si Si O Hf O O Hf O Hf O O Hf O Hf O O O O O Hf Hf O O Hf O O O O Hf O O Hf O O O O O O O Hf Hf O O O O Hf O Hf O Hf Hf O O Hf Hf Hf O O Hf O O Hf O Hf O O O O Hf O Hf O O O O O Eu Eu O O O O O Eu Eu", "tags": "0111000110110110100101010110110110111100010001011111101100011000100111012211111112222121122112112121121111221221212222211222112122222111221121211111111111", "positions_angstrom": [[1.367, 3.552, 9.437], [2.565, 5.535, 10.864], [6.886, 4.845, 9.97], [3.578, 3.287, 14.213], [2.68, 0.043, 7.642], [1.785, 3.06, 7.941], [7.221, 2.867, 6.326], [6.567, 7.278, 13.269], [8.787, 9.14, 11.423], [1.906, 1.447, 7.874], [6.338, 10.108, 11.877], [3.116, 6.69, 11.854], [5.672, 4.278, 9.029], [10.289, 7.698, 13.992], [4.268, 5.986, 12.742], [3.459, 10.0, 8.988], [1.852, 1.238, 13.428], [0.466, 3.497, 7.015], [2.461, 7.602, 8.967], [1.267, 0.41, 14.682], [6.526, 1.433, 5.924], [1.164, 8.375, 13.508], [8.234, 2.994, 7.678], [7.64, 10.188, 10.902], [9.153, 5.465, 6.948], [5.87, 5.921, 12.69], [9.128, 10.048, 15.894], [6.089, 9.77, 7.158], [6.769, 1.963, 12.922], [5.809, 0.655, 13.024], [8.081, 5.749, 9.266], [10.37, 8.739, 11.095], [0.694, 3.413, 14.388], [5.876, 3.805, 6.538], [10.123, 10.69, 14.752], [10.307, 7.151, 11.109], [6.378, 5.931, 11.09], [1.824, 4.068, 10.933], [10.291, 7.312, 8.261], [7.688, 7.738, 7.736], [4.943, 3.433, 7.849], [7.916, 0.599, 16.154], [8.811, 6.591, 8.069], [9.366, 3.856, 6.795], [3.839, 0.305, 6.494], [3.694, 8.021, 11.088], [5.399, 0.698, 6.891], [2.773, 2.976, 11.664], [9.204, 2.803, 12.705], [7.539, 3.648, 10.824], [2.147, 7.142, 13.085], [10.238, 3.929, 13.21], [7.913, 2.456, 11.864], [5.242, 8.067, 8.948], [8.23, 1.174, 10.919], [1.854, 9.351, 14.595], [3.756, 8.474, 9.52], [8.5, 3.417, 5.406], [6.584, 8.789, 8.326], [4.312, 1.131, 12.772], [0.517, 4.331, 11.835], [1.533, 9.385, 7.345], [3.312, 3.668, 7.639], [7.314, 9.8, 9.375], [5.966, 10.444, 14.507], [0.505, 9.265, 9.738], [5.182, 1.82, 8.081], [6.322, 0.482, 16.056], [8.496, 3.218, 15.524], [3.12, 2.224, 13.097], [1.046, 8.33, 8.524], [0.83, 9.328, 12.244], [8.018, 10.269, 21.856], [4.52, 1.204, 23.384], [2.958, 7.066, 17.598], [1.068, 0.575, 17.934], [2.536, 1.779, 18.569], [4.588, 6.057, 17.988], [4.586, 7.501, 19.516], [5.735, 9.836, 17.079], [9.63, 3.467, 19.303], [9.765, 6.137, 21.575], [1.013, 5.018, 21.86], [2.768, 0.881, 21.572], [2.766, 6.128, 21.566], [0.62, 5.433, 15.942], [9.768, 0.886, 21.564], [5.51, 1.803, 16.492], [10.21, 3.501, 16.202], [6.267, 7.604, 22.957], [1.015, 1.203, 23.385], [9.36, 4.624, 17.688], [4.274, 0.74, 18.112], [1.013, 3.645, 23.334], [6.355, 4.633, 17.765], [4.869, 5.977, 15.796], [4.512, 3.646, 23.338], [9.644, 6.723, 15.67], [2.765, 3.602, 21.378], [2.76, 9.848, 17.87], [6.417, 3.373, 19.358], [8.014, 6.457, 23.391], [4.781, 2.306, 19.204], [1.051, 4.294, 19.681], [0.72, 10.209, 19.695], [9.488, 7.308, 17.557], [9.766, 8.86, 21.378], [6.266, 8.858, 21.374], [7.948, 6.066, 18.138], [9.767, 7.607, 22.963], [4.517, 6.455, 23.38], [4.506, 4.832, 19.726], [9.768, 3.61, 21.377], [7.966, 9.913, 19.675], [2.767, 7.602, 22.953], [2.767, 8.854, 21.369], [9.768, 2.353, 22.958], [6.268, 0.885, 21.567], [6.268, 2.351, 22.962], [2.892, 3.606, 19.234], [4.762, 10.128, 19.659], [8.018, 1.203, 23.384], [1.016, 10.268, 21.856], [2.767, 2.351, 22.962], [9.717, 8.629, 19.237], [3.287, 4.382, 17.429], [8.016, 8.898, 23.33], [2.702, 8.277, 19.16], [4.516, 8.896, 23.328], [8.019, 3.645, 23.332], [4.516, 5.013, 21.859], [6.268, 6.133, 21.568], [8.017, 5.02, 21.862], [7.783, 6.054, 15.879], [6.315, 7.314, 17.722], [8.021, 4.809, 19.798], [1.019, 8.897, 23.329], [4.518, 10.267, 21.856], [7.998, 2.305, 19.189], [6.352, 8.718, 19.317], [1.019, 6.456, 23.386], [0.898, 7.614, 19.488], [6.262, 3.606, 21.381], [8.009, 7.439, 19.608], [-0.015, 2.308, 17.84], [6.472, 3.994, 15.497], [8.642, 6.679, 12.367], [6.503, 4.664, 13.388], [9.983, 9.876, 17.292], [8.431, 8.647, 15.478], [9.451, 5.252, 13.725], [1.682, 1.109, 16.048], [6.25, 7.794, 15.499], [2.814, 5.044, 15.365]]}, "run_times": ["melt and quench of 2 cells with the learned potential PET-MAD, 64 runs (154 atoms): 1,886 to 5,614 s each on 4 vCPUs (AMD EPYC, Intel Xeon).", "r²SCAN relaxation in VASP, 127 runs (154 atoms): 874 to 3,984 s each on 16 vCPUs (AMD EPYC, Intel Xeon).", "HSE06 single point in VASP, 4 runs (154 atoms): 1,485 to 1,872 s each on 16 vCPUs (AMD EPYC, Intel Xeon)."]}